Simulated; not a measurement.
{"formula": "Ba3CoSb2O9", "space_group": "P-3m1", "property": "refractive index and optical absorption", "method": {"name": "r²SCAN+U by independent particles, moved to HSE06's gap, without excitons, local fields, phonons or spin–orbit coupling", "program": "dft", "known_error": "We have no test on magnets, and in our tests on 54 other crystals with direct gaps over 1.2 eV, it missed the refractive index measured below the gap by 3% on average."}, "notes": ["In a magnet one shift for all transitions is crude, and those within an ion's own shell, which colour many such crystals, are missing. If p, d or f levels of Sb form a band edge, spin–orbit coupling mixes them, which can brighten a weak or forbidden transition, though not one that parity forbids, and can shrink the spread between polarisations.", "The onsets share the error of HSE06's gap. In our tests on 44 magnetic insulators of 3d metals, HSE06 missed the measured gap, mostly an edge of absorption, by 0.7 eV on average, and was usually too wide.", "The remaining notes are on the crystal's structure and ground state.", "In our tests on oxides, the gap in r²SCAN with a U missed measured ones by 0.5 eV on average, and was about as often too wide as too narrow.", "r²SCAN+U can choose the wrong magnetic order, or give one to a crystal that really has none."], "caution": "Some of these results are doubtful; see the notes after them.", "values": {"refractive_index_at_long_wavelengths": 2.06, "electronic_permittivity": 4.25, "refractive_index_at_589_nm": 2.15, "refractive_index_at_589_nm_by_polarisation": {"across c": 2.15, "along c": 2.17}, "birefringence_at_long_wavelengths": 0.023, "birefringence_at_589_nm": 0.027, "abbe_number": null, "onset_of_direct_absorption_at_1_per_μm_eV": 2.55, "onset_above_band_gap_eV": 1.09, "onset_of_direct_absorption_at_10_per_μm_eV": 4.17, "direct_absorption_at_589_nm_per_μm": 0.088, "efficiency_of_an_ideal_solar_cell_0.5_μm_thick_by_direct_absorption_percent": 8.5}, "structure": {"cell": {"a": 5.777, "c": 7.121}, "sites": [["Ba", "1a", 0, 0, 0], ["Ba", "2d", "1/3", "2/3", 0.3447], ["Co", "1b", 0, 0, 0.5], ["Sb", "2d", "1/3", "2/3", 0.8283], ["O", "3e", 0.5, 0, 0], ["O", "6i", 0.1708, 0.8292, 0.6779]], "relaxed_in": "r²SCAN+U (U = 2.3 eV on Co)", "starting_structure": "a calculated one from the Alexandria database"}, "ground_state": {"method": "r²SCAN+U", "program": "dft", "energy_above_hull_meV_per_atom": 0, "magnetic_order": "antiferromagnetic"}, "notes_on_the_results": {"notes": ["Every transition is moved up by 0.68 eV, which makes the least direct gap 1.53 eV, as in HSE06. The band gap in HSE06 is 1.46 eV, and without phonons nothing is absorbed between the two.", "The transition across r²SCAN+U's least direct gap is forbidden or nearly so: its Kane energy 2|p|²/m is under 0.01 eV. The first transition at that point whose mean Kane energy is 1 eV or more lies 1.03 eV higher.", "Direct absorption that is under 1 per μm, but can still matter in a thick piece, begins at the least direct gap of 1.53 eV.", "Some polarisation reaches 1 per μm at 2.37 eV, and at 2.56 eV all of them do, a spread of 0.20 eV. By axis, it is first reached at 2.40 eV across c and 2.56 eV along c.", "Light of 589 nm lies above the direct gap, so the index there is the real part of a complex one, which we haven't tested and which can change fast with the wavelength. The mean index rises by 0.0886 from 656 to 486 nm, for an Abbe number of 13.0, which doesn't count, since the crystal absorbs at or near those wavelengths.", "Sunlight (AM1.5G) offers 30.3 mA/cm² above the band gap of 1.46 eV, of which a film 500 nm thick on a mirror, with no reflection at its front, absorbs 8.2 by direct transitions. With only the radiative loss of a perfect absorber with that gap, a film's efficiency would be 8.5%.", "The order of its spins splits polarisations that the given structure makes alike, so the spread of the onsets is unsure, and the birefringence may owe something to that order."]}, "run_times": {"this_property": ["HSE06 single point with band energies (30 atoms, 24 k-points, bands at 3 k-points, spin-polarised): 2.5 min on 16 vCPUs (AMD EPYC).", "r²SCAN+U single point with independent-particle optics (30 atoms, 144 k-points, 260 bands, k·p interpolation between the k-points, spin-polarised): 3.7 min on 16 vCPUs (AMD EPYC).", "r²SCAN+U single point with independent-particle optics (30 atoms, 144 k-points, 1 k-point for the optics, 79 empty bands, spin-polarised): 2.0 min on 16 vCPUs (AMD EPYC).", "Together these used 2.2 vCPU-hours."]}}